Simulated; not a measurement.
{"formula": "SrMoF6", "space_group": "R-3", "property": "surface energy and band edges", "of": {"face": "(0 1 -1 2)", "termination": "F, with 2 F at 1.25 Å beneath it as cut"}, "method": {"name": "r²SCAN+U (U = 2.7 eV on Mo) on a slab", "program": "dft"}, "notes": ["Those differ slightly, which adds to the error of any difference between the runs, and can by itself fail a check.", "The cut breaks 5.9 Sr–F (2.42 Å) bonds per nm², for the two new faces together.", "In the slab, the orbitals that have a U started from the crystal's own filling. The free atoms were slightly shaken. The outer ions' other fillings weren't searched, and one may lie lower.", "The slab is bare and stoichiometric. A learned potential (PET-OMat) chose its cut and starting positions, from which r²SCAN+U relaxed it.", "The remaining notes are on the crystal's structure and ground state.", "The gap in r²SCAN+U may be too narrow, but a U on Mo or W can also open a gap in a crystal that is really a metal.", "r²SCAN+U can choose the wrong magnetic order, or give one to a crystal that really has none."], "caution": "Some of these results are doubtful; see the notes after them.", "values": {"surface_energy_J_per_m2": null, "ionisation_energy_eV": null, "electron_affinity_eV": null}, "structure": {"cell": {"a": 5.499, "c": 15.843}, "sites": [["Sr", "3a", 0, 0, 0], ["Mo", "3b", 0, 0, 0.5], ["F", "18f", 0.043, 0.3871, 0.2415]], "relaxed_in": "r²SCAN+U (U = 2.7 eV on Mo)", "starting_structure": "a guess, made by putting other elements into another crystal's structure, and relaxing or resizing it with learned potentials", "slab": {"atoms": 24, "thickness_A": 12.2, "surface_cell": {"a": 5.5, "b": 6.16, "gamma": 90.0}}}, "ground_state": {"method": "r²SCAN+U", "program": "dft", "energy_above_hull_meV_per_atom": 6, "magnetic_order": "ferromagnetic", "kind_of_order_is_decided_in_this_method": false}, "notes_on_the_results": {"notes": ["The slab, or the cell that it's set against, may not have kept the crystal's state of spins and orbitals. So its figures are unreliable, and none is given as a value.", "The remaining notes are on the crystal's structure and ground state.", "The crystal lies 6 meV per atom above another structure of this formula, one built by analogy with a form of SrCrF₆, in space group C2/m.", "The magnetic order is undecided, since the lowest states are too close to rank with confidence.", "The gap depends on the order: in r²SCAN+U and on the same k-points, another state, with opposed spins and no net moment, has a gap that is 0.08 eV wider."], "on_the_method": {"known_error": "None applies, since it gives no value."}}, "run_times": {"this_property": ["The learned potential PET-OMat, first guess at the structure, which DFT may not use (8 atoms): 11 s on 4 vCPUs (AMD EPYC).", "The learned potential PET-OMat, screening and relaxations of candidate slabs, 3 runs (at most 96 atoms): from 2.5 min (1 face) to 12 min (13 faces) on 16 vCPUs (AMD EPYC), summing to 17 min.", "r²SCAN+U relaxation in a fixed cell, 11 runs (spin-polarised): from 8 s (8 atoms, 96 k-points, 5 steps) to 6.4 min (48 atoms, 6 k-points, cell with vacuum, 14 steps) on 16 vCPUs, summing to 18 min.", "r²SCAN+U single point, 4 runs (8 atoms, spin-polarised): from 21 s (80 k-points) to 55 s (240 k-points) on 4 vCPUs (Intel Xeon), summing to 2.0 min.", "r²SCAN+U single point, 12 runs (spin-polarised): from 7 s (16 atoms, 72 k-points) to 3.4 min (40 atoms, 16 k-points, cell with vacuum) on 16 vCPUs, summing to 10 min.", "r²SCAN+U single point, 3 runs (spin-polarised, cell with vacuum): from 5.4 min (32 atoms, 16 k-points) to 70 min (40 atoms, 90 k-points) on 16 vCPUs (Intel Xeon), summing to 2.0 h.", "r²SCAN+U single point with band energies (32 atoms, 16 k-points, bands at 38 k-points, spin-polarised, cell with vacuum): 2.1 min on 16 vCPUs (Intel Xeon).", "r²SCAN+U single point with band energies (8 atoms, 4×4×4 k-mesh, bands at 1 k-point, spin-polarised): 12 s on 4 vCPUs (Intel Xeon).", "HSE06 single point with band energies (8 atoms, 4×4×4 k-mesh, bands at 1 k-point, spin-polarised): 27 s on 16 vCPUs (AMD EPYC).", "PBEsol+U single point, 2 runs (8 atoms, 25 k-points, spin-polarised): 7 s each on 4 vCPUs (AMD EPYC).", "PBEsol+U search for the lowest filling of the orbitals (8 atoms, 25 k-points, spin-polarised, light settings): 16 s on 4 vCPUs (AMD EPYC).", "HSE06 single point with band energies (8 atoms, 4×4×4 k-mesh, bands at 1 k-point, spin-polarised): 40 s on 16 vCPUs (AMD EPYC).", "HSE06 single point (24 atoms, 9 k-points, spin-polarised, cell with vacuum): 7.4 min on 16 vCPUs (AMD EPYC).", "Together these used 47 vCPU-hours.", "These runs were for 5 cuts of its faces together."]}}